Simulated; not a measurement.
{"formula": "La3CoSn7", "space_group": "Amm2", "property": "electric field gradients and quadrupole couplings", "method": {"name": "r²SCAN", "program": "dft", "known_error": "In our tests on 74 crystals, 83 quadrupole couplings of various elements lay typically 10% from the measured ones, and within 25% four times in five, though small ones can be far off."}, "notes": ["The gradients are for atoms at rest. Vzz is the tensor's principal value of largest size. A coupling is the size of eQVzz/h, for the isotope's tabulated quadrupole moment Q (Stone, IAEA, INDC(NDS)-0833, 2021). A site's number counts its element's sites in the structure's order.", "Spin–orbit coupling is left out, which can move the gradients at and beside Sn. In our tests it moved some heavy elements' by next to nothing, and Bi's in Bi₂Se₃ by over half.", "The remaining notes are on the crystal's structure and ground state.", "r²SCAN puts the magnetic metals Cr, Fe and Co too low in energy beside many of their compounds, so one that has been made can seem unstable, most of all where that element is among its competing phases."], "caution": "Some of these results are doubtful; see the notes after them.", "structure": {"cell": {"a": 4.612, "b": 4.556, "c": 27.963}, "sites": [["La", "2a", 0, 0, 0], ["La", "2a", 0, 0, 0.3693], ["La", "2b", 0.5, 0, 0.6814], ["Co", "2b", 0.5, 0, 0.5568], ["Sn", "2a", 0, 0, 0.186], ["Sn", "2a", 0, 0, 0.5931], ["Sn", "2a", 0, 0, 0.7763], ["Sn", "2b", 0.5, 0, 0.0929], ["Sn", "2b", 0.5, 0, 0.2776], ["Sn", "2b", 0.5, 0, 0.4673], ["Sn", "2b", 0.5, 0, 0.9002]], "relaxed_in": "r²SCAN", "starting_structure": "a calculated one, made by putting other elements into a structure from the Materials Project or the Crystallography Open Database and relaxing it with the learned potential PET-OMat"}, "values": {"sites": {"La1": {"Vzz_1e21_V_per_m2": -2.36, "asymmetry": 0.67, "isotope": "139La", "quadrupole_coupling_size_MHz": 11.7, "highest_NQR_line_MHz": 2.39}, "La2": {"Vzz_1e21_V_per_m2": -1.62, "asymmetry": 0.41, "isotope": "139La", "quadrupole_coupling_size_MHz": 8.06, "highest_NQR_line_MHz": 1.7}, "La3": {"Vzz_1e21_V_per_m2": -1.81, "asymmetry": 0.61, "isotope": "139La", "quadrupole_coupling_size_MHz": 9.0, "highest_NQR_line_MHz": 1.85}, "Co": {"Vzz_1e21_V_per_m2": 1.6, "asymmetry": 0.68, "Vzz_axis": "along a", "isotope": "59Co", "quadrupole_coupling_size_MHz": 16.2, "highest_NQR_line_MHz": 3.31}, "Sn1": {"Vzz_1e21_V_per_m2": 21.4, "asymmetry": 0.07}, "Sn2": {"Vzz_1e21_V_per_m2": 22.9, "asymmetry": 0.28}, "Sn3": {"Vzz_1e21_V_per_m2": -12.1, "asymmetry": 0.1}, "Sn4": {"Vzz_1e21_V_per_m2": 25.9, "asymmetry": 0.38}, "Sn5": {"Vzz_1e21_V_per_m2": -13.1, "asymmetry": 0.08}, "Sn6": {"Vzz_1e21_V_per_m2": 8.99, "asymmetry": 0.69}, "Sn7": {"Vzz_1e21_V_per_m2": -17.7, "asymmetry": 0.16}}}, "ground_state": {"method": "r²SCAN", "program": "dft", "energy_above_hull_meV_per_atom": 7, "magnetic_order": "none"}, "notes_on_the_results": {"notes": ["At Co, a coarser mesh of k-points changes the gradient by 9%.", "By Löwdin's projections, Co's d orbitals hold 8.09 electrons, and dxy + dx²−y² − (dxz + dyz)/2 − dz² is +0.05, with z along the axis of Vzz. These counts move charge from anions to cations, so they compare only between sites with like neighbours, and to about 0.03 electron. A positive imbalance makes Vzz more positive, but uneven p orbitals, which aren't counted, often outweigh it.", "At La1, La2, La3, Sn1, Sn2, Sn3, Sn4, Sn5, Sn6 and Sn7, a coarser mesh of k-points may change the gradient by up to a quarter, or by 0.04 × 10²¹ V/m² where it is small."]}, "run_times": {"this_property": ["r²SCAN single point with electric field gradients, 2 runs (11 atoms): 34 s (432 k-points) and 39 s (630 k-points) on 16 vCPUs (AMD EPYC).", "r²SCAN single point (11 atoms, 432 k-points): 38 s on 16 vCPUs (AMD EPYC).", "Together these used 30 vCPU-minutes."]}}